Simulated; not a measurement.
{"formula": "MoSe2", "space_group": "P6_3/mmc", "property": "point defect", "of": {"defect": "Ta on Mo's site"}, "method": {"name": "r²SCAN+rVV10 supercell at one k-point, searched from several starting structures in PBEsol, corrected for its size, and set against HSE06's band edges", "program": "VASP 6.6.1, with our DFT code for the band edges and the permittivity, and pydefect 0.10.1 for the correction", "known_error": "Twenty-four acceptors' levels were 0.26 eV from measured ones on average, and mostly too deep; formation energies were 0.5 eV off for Schottky and Frenkel pairs, nearly all in halides, and a like calculation of neutral oxygen vacancies was 0.8 eV off."}, "notes": ["Charges from +1 to −1 were calculated, in a supercell of 54 atoms whose images lie 9.9 Å apart. There, at one mean-value k-point, away from Γ, VASP relaxed nine defect structures with PBEsol, and then, with r²SCAN+rVV10, the best at each charge that the defect held. A relaxation stops, often at its first step in the second functional, once it is predicted to gain under 4 meV more in the first or 8 meV in the second, and that gain is counted. One that runs out of steps may have up to 50 meV left. The size correction (after Kumagai and Oba) uses a static permittivity of 6.5 to 16.3 by axis.", "Where Ta has a partly filled d or f shell, its levels are less sure, since r²SCAN misplaces such a shell.", "Only the nearest neighbours are listed, so longer bonds may be left out.", "The remaining notes are on the crystal's structure and ground state.", "A real form can lie above another if it is made at high pressure or temperature. DFT can also misrank two forms, as r²SCAN puts rutile above anatase, and hcp Co above bcc."], "caution": "Some of these results are doubtful; see the notes after them.", "values": {"host_band_gap_eV": 1.48, "stable_charges": [0, -1], "transition_levels": [{"charges": "0/-1", "above_valence_band_eV": 0.09, "below_conduction_band_eV": 1.39, "kind": "shallow acceptor"}], "formation_energy_with_fermi_level_at_valence_band_top_eV": {"0": 0.4, "-1": 0.49}, "formation_energy_with_fermi_level_in_mid_gap_eV": -0.25, "growth_for_these_energies": {"favours_the_defect": "most", "chemical_potentials_from_elements_at_0_K_eV": {"Ta": -2.5, "Mo": -1.88}, "in_equilibrium_with": ["solid TaMoSe₄ from our own calculations"]}}, "structure": {"cell": {"a": 3.309, "c": 13.224}, "sites": [["Mo", "2b", 0, 0, 0.25], ["Se", "4f", "1/3", "2/3", 0.1248]], "relaxed_in": "r²SCAN+rVV10", "starting_structure": "a calculated one from the Materials Project"}, "ground_state": {"method": "r²SCAN+rVV10", "program": "our DFT code", "energy_above_hull_meV_per_atom": 6, "magnetic_order": "none"}, "notes_on_the_results": {"notes": ["The perfect crystal gains by a distortion that a defect or a carrier set off in another calculation, so it is probably unstable at 0 K, and these numbers are for the undistorted form.", "Aligned by the mean electrostatic potential, HSE06's valence-band top lies 0.22 eV below r²SCAN+rVV10's, and its conduction-band bottom 0.20 eV above r²SCAN+rVV10's, whose gap is 1.05 eV with the supercell's settings. Unless it is said below, a deep level stays put while those edges move, so its depth changes by that edge's shift.", "The level (0/−1) is shallow: no deeper state of its hole was found by a search that began in PBEsol, and a hydrogen-like model with a calculated band mass of 0.96 free-electron masses binds it by roughly 0.09 eV.", "At a charge of −1, it has 6 Se at 2.57 Å, where Mo had 6 Se at 2.53 Å.", "With the Fermi level at the valence-band top, the formation energy is 0.57 eV at a charge of +1. By these runs that charge is never stable, and in a larger cell the defect may not keep it.", "With the Fermi level less than 0.99 eV below the conduction-band bottom its energy is below zero, so it would form until it had pushed the Fermi level back.", "The remaining notes are on the crystal's structure and ground state.", "The crystal lies 6 meV per atom above another structure of this formula, one from the Materials Project in space group R3m.", "At its size, the gap in r²SCAN+rVV10 is typically 20 to 40% too narrow, by our tests, and can be under half the real one."]}, "run_times": {"this_property": ["Our DFT code, r²SCAN single point, 2 runs (6 atoms): 4 s (98 k-points) and 5 s (363 k-points) on 4 vCPUs (Intel Xeon).", "Our DFT code, r²SCAN single point with band energies, 4 runs (6 atoms): from 3 s (98 k-points, bands at 22 k-points) to 7 s (98 k-points, bands at 70 k-points) on 4 vCPUs, summing to 19 s.", "Our DFT code, HSE06 single point with band energies (6 atoms, 128 k-points, bands at 3 k-points): 32 s on 16 vCPUs (AMD EPYC).", "Our DFT code, r²SCAN DFPT Γ-point phonons, permittivity and Born charges with their ground state (6 atoms, 128 k-points, 128-point k-mesh for the density and further k-points of its own for the field's response): 53 s on 4 vCPUs (AMD EPYC).", "pydefect, finite-size charge corrections, 9 runs: 2 s each on 4 vCPUs (AMD EPYC), summing to 18 s.", "Its runs, timed or not, include those on the perfect crystal, and any on an element, but not those behind its hull of competing phases."]}}